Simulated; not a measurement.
{"material": "amorphous Y₀.₆Be₀.₄O₁.₁₁N₀.₁₂ on 4H-SiC", "family": "amorphous insulators on GaN and silicon carbide", "design": {"channel": "4H-SiC", "host": "Y", "guest": "Be", "share": 0.4, "nitrogen": 0.1}, "what": "one cell of amorphous Y₀.₆Be₀.₄O₁.₁₁N₀.₁₂", "formula": "Be20Y30N6O56", "method": "Quenched from the melt with the learned potential PET-MAD, which also gave the vibrations, and relaxed with its cell in r²SCAN (our DFT code). The gap with vibrations is from one snapshot, so its difference from the gap at rest is noisy. A gap is at Γ. It passes over one filled level for every 20 anions, and up to as many empty ones that are spread over fewer than ten atoms. The optical permittivity is from r²SCAN in VASP.", "check_against_measurements": {"summary": "Barriers for holes were compared with 18 photoemission values from three groups, mostly of simple oxides on GaN. A change of insulator within one group's values was 0.63 eV off, against 1.03 eV for predicting no change, but among the metal oxides alone it was hardly better than predicting no change. Barriers for electrons failed the same check (1.6 eV off, no better than no change), and oxynitrides, the interface's own dipole and the other properties are unchecked.", "properties": {"barrier for holes": {"bar": "missed, with an error in a change of 0.63 eV, where 0.5 was allowed and predicting no change gives 1.03", "least_change_taken_as_resolved": "0.65 eV"}}, "failed": {"barrier for electrons": "an error in a change of 1.63 eV, against a bar of 0.50 and 1.60 for predicting no change"}}, "known_limit": "Against 12 measured cases on GaN and SiC, ten of this method's conduction edges were within about 0.8 eV, as often high as low. MgO's was about 3 eV too low, and that of an oxide of Al and Ti 1.5 eV too high. So a change in the barrier for electrons between insulators was no better than predicting none.", "caveats": ["By our own rule, a cell is partly crystallised if its cations' strongest Bragg peak is over half a perfect crystal's. Glassy ones have 0.15 to 0.4 of it, and some lie between.", "The hybrid's gaps of these glasses can miss those of real films by about 2 eV either way. Silica's is 9.9 eV against a measured 8.9 (Afanas'ev and Stesmans, 2000), and MgO's barriers on GaN are 2.3 eV for holes and 0.1 for electrons, against a measured 1.2 and 2.8 (Supardan and colleagues, 2019)."], "quench_ps": 14.4, "partly_crystallised": false, "density_g_cm3": 4.461, "optical_permittivity_zz": 3.756, "gap_ev": {"r2scan": 3.263, "hse06": 4.12, "dielectric_dependent_pbe0": 4.976, "dielectric_dependent_pbe0_with_vibrations": 4.904}, "cations": {"Be": {"anions_around": 3.55, "median_bond_angstrom": 1.63}, "Y": {"anions_around": 6.467, "median_bond_angstrom": 2.314}}, "largest_force_left_ev_angstrom": 0.026, "structure_from_learned_potential": {"lattice_angstrom": [[11.269, 0.0, 0.0], [0.0, 11.269, 0.0], [0.0, 0.0, 11.269]], "sites_fractional": [["Y", 0.8607, 0.6025, 0.5024], ["Be", 0.7762, 0.5944, 0.7286], ["Be", 0.9921, 0.1061, 0.8532], ["Be", 0.7444, 0.3268, 0.174], ["Y", 0.7907, 0.8637, 0.4176], ["O", 0.8856, 0.4577, 0.3515], ["O", 0.9535, 0.8945, 0.5187], ["O", 0.0086, 0.322, 0.6419], ["Y", 0.3801, 0.7136, 0.7625], ["N", 0.9945, 0.963, 0.8527], ["O", 0.7037, 0.5944, 0.8439], ["Y", 0.6227, 0.705, 0.2207], ["Be", 0.1742, 0.565, 0.5151], ["O", 0.7632, 0.0583, 0.069], ["O", 0.8983, 0.1674, 0.4717], ["O", 0.5376, 0.0856, 0.5978], ["O", 0.8406, 0.6046, 0.1774], ["O", 0.0541, 0.2731, 0.0276], ["O", 0.5479, 0.7999, 0.4042], ["Be", 0.586, 0.1093, 0.4625], ["Y", 0.6241, 0.0417, 0.21], ["Y", 0.0309, 0.4942, 0.7319], ["Be", 0.4351, 0.1591, 0.6538], ["Be", 0.7757, 0.5197, 0.2782], ["O", 0.0069, 0.014, 0.1079], ["O", 0.6038, 0.6203, 0.0447], ["Y", 0.0105, 0.336, 0.4423], ["O", 0.2835, 0.0472, 0.9877], ["Y", 0.1537, 0.8047, 0.5067], ["Be", 0.7711, 0.1638, 0.409], ["O", 0.7114, 0.5212, 0.6297], ["Y", 0.8944, 0.8634, 0.7091], ["O", 0.6778, 0.235, 0.5037], ["O", 0.2717, 0.8375, 0.1274], ["O", 0.7065, 0.6097, 0.3748], ["O", 0.5148, 0.8785, 0.1735], ["Y", 0.7021, 0.1898, 0.9321], ["N", 0.6672, 0.4402, 0.2043], ["Y", 0.789, 0.514, 0.015], ["O", 0.1519, 0.401, 0.3179], ["Y", 0.19, 0.9856, 0.8067], ["O", 0.3366, 0.1242, 0.7403], ["Be", 0.6649, 0.7306, 0.8762], ["Y", 0.5018, 0.4563, 0.0878], ["Y", 0.4252, 0.9038, 0.0021], ["O", 0.9367, 0.7206, 0.3521], ["O", 0.4075, 0.3572, 0.2281], ["N", 0.8134, 0.3159, 0.0506], ["Y", 0.2223, 0.2683, 0.6605], ["Y", 0.8381, 0.201, 0.6608], ["O", 0.6741, 0.2659, 0.7378], ["O", 0.2719, 0.4503, 0.5385], ["O", 0.9956, 0.7531, 0.106], ["O", 0.2022, 0.6417, 0.3898], ["O", 0.0623, 0.1827, 0.2897], ["Be", 0.5949, 0.2366, 0.6219], ["Y", 0.5856, 0.6432, 0.5311], ["O", 0.4333, 0.6282, 0.2384], ["O", 0.4336, 0.5478, 0.6611], ["O", 0.2784, 0.1769, 0.2404], ["O", 0.7601, 0.828, 0.8589], ["O", 0.4883, 0.1493, 0.1161], ["N", 0.5253, 0.7743, 0.8831], ["O", 0.5056, 0.8055, 0.6361], ["Y", 0.5667, 0.4348, 0.7697], ["Y", 0.1967, 0.3474, 0.1394], ["O", 0.2613, 0.8124, 0.8785], ["Be", 0.1908, 0.2137, 0.3412], ["Y", 0.0614, 0.0483, 0.4625], ["Be", 0.4217, 0.4273, 0.5673], ["O", 0.2084, 0.6448, 0.6347], ["O", 0.3382, 0.8407, 0.4829], ["O", 0.7796, 0.8351, 0.2121], ["Y", 0.3645, 0.8026, 0.296], ["O", 0.1701, 0.5427, 0.124], ["O", 0.1631, 0.9293, 0.3451], ["Be", 0.4194, 0.1982, 0.2329], ["Y", 0.3318, 0.5003, 0.3429], ["Be", 0.4669, 0.8433, 0.5111], ["Y", 0.0417, 0.5752, 0.2748], ["O", 0.1513, 0.9635, 0.6201], ["O", 0.2276, 0.4515, 0.7662], ["O", 0.5538, 0.3323, 0.9406], ["Y", 0.9181, 0.1716, 0.1535], ["N", 0.4569, 0.3037, 0.6382], ["O", 0.1807, 0.21, 0.4799], ["O", 0.2689, 0.328, 0.9509], ["O", 0.6974, 0.0362, 0.4012], ["O", 0.5471, 0.0472, 0.8902], ["O", 0.0413, 0.5272, 0.518], ["Be", 0.925, 0.3179, 0.9498], ["Be", 0.8879, 0.7385, 0.2112], ["Be", 0.286, 0.5261, 0.6584], ["Y", 0.5896, 0.3411, 0.3589], ["O", 0.905, 0.64, 0.7048], ["O", 0.7789, 0.019, 0.6882], ["O", 0.8902, 0.1996, 0.8589], ["O", 0.5087, 0.1589, 0.3463], ["N", 0.4016, 0.5516, 0.9191], ["O", 0.7572, 0.2226, 0.2732], ["Be", 0.5028, 0.6499, 0.9531], ["Be", 0.1451, 0.2556, 0.9259], ["O", 0.9395, 0.4479, 0.894], ["O", 0.7481, 0.7617, 0.5727], ["Be", 0.3038, 0.4532, 0.8846], ["Y", 0.4107, 0.1813, 0.93], ["Y", 0.8821, 0.903, 0.0154], ["Y", 0.6112, 0.9373, 0.7422], ["Y", 0.1688, 0.7135, 0.0302], ["Y", 0.1809, 0.0136, 0.1692], ["O", 0.4901, 0.4757, 0.4538], ["O", 0.1166, 0.1773, 0.8211]]}, "structure_after_r2scan": {"lattice_angstrom": [[11.248, -0.207, 0.085], [-0.207, 11.262, 0.114], [0.085, 0.114, 11.251]], "sites_fractional": [["Y", 0.8651, 0.6047, 0.5015], ["Be", 0.7793, 0.5925, 0.7263], ["Be", 0.9913, 0.1118, 0.854], ["Be", 0.7435, 0.3307, 0.1723], ["Y", 0.7867, 0.8635, 0.4216], ["O", 0.8896, 0.4625, 0.3496], ["O", 0.9467, 0.8886, 0.5254], ["O", 0.0113, 0.3227, 0.6377], ["Y", 0.3764, 0.7087, 0.7648], ["N", 0.9904, 0.9683, 0.8546], ["O", 0.7038, 0.5876, 0.8404], ["Y", 0.6334, 0.7004, 0.2166], ["Be", 0.1832, 0.5694, 0.5129], ["O", 0.7594, 0.0595, 0.0712], ["O", 0.8956, 0.1689, 0.4685], ["O", 0.535, 0.0851, 0.6017], ["O", 0.8412, 0.6137, 0.1754], ["O", 0.0474, 0.2772, 0.0212], ["O", 0.5493, 0.7902, 0.4013], ["Be", 0.5822, 0.1078, 0.4644], ["Y", 0.6197, 0.042, 0.2136], ["Y", 0.0365, 0.4966, 0.725], ["Be", 0.4318, 0.1556, 0.6551], ["Be", 0.7813, 0.5237, 0.2777], ["O", 0.0039, 0.0231, 0.1116], ["O", 0.6119, 0.6305, 0.033], ["Y", 0.0154, 0.3398, 0.4379], ["O", 0.2816, 0.0393, 0.9893], ["Y", 0.1562, 0.8098, 0.4992], ["Be", 0.768, 0.1655, 0.4092], ["O", 0.7164, 0.5171, 0.6274], ["Y", 0.891, 0.8592, 0.7177], ["O", 0.6774, 0.2347, 0.503], ["O", 0.2709, 0.8293, 0.1313], ["O", 0.7121, 0.6115, 0.3763], ["O", 0.5207, 0.8721, 0.168], ["Y", 0.6988, 0.1892, 0.9334], ["N", 0.6703, 0.4456, 0.2015], ["Y", 0.7946, 0.5176, 0.0126], ["O", 0.1555, 0.42, 0.3177], ["Y", 0.1868, 0.9855, 0.8098], ["O", 0.3321, 0.1234, 0.7433], ["Be", 0.6645, 0.7201, 0.893], ["Y", 0.5022, 0.4576, 0.0874], ["Y", 0.4268, 0.9023, 0.0004], ["O", 0.9436, 0.7251, 0.3538], ["O", 0.4121, 0.351, 0.2321], ["N", 0.8117, 0.3193, 0.0482], ["Y", 0.2242, 0.2683, 0.6583], ["Y", 0.8357, 0.1993, 0.6608], ["O", 0.6726, 0.2621, 0.737], ["O", 0.2732, 0.4491, 0.5409], ["O", 0.003, 0.765, 0.1117], ["O", 0.221, 0.6474, 0.3875], ["O", 0.0637, 0.2086, 0.2794], ["Be", 0.5936, 0.2333, 0.6218], ["Y", 0.5868, 0.6428, 0.5345], ["O", 0.4421, 0.6147, 0.2281], ["O", 0.4374, 0.5435, 0.6633], ["O", 0.2767, 0.1672, 0.2392], ["O", 0.7654, 0.8173, 0.8755], ["O", 0.4879, 0.1457, 0.1174], ["N", 0.5246, 0.776, 0.8789], ["O", 0.4938, 0.8056, 0.6289], ["Y", 0.5738, 0.4314, 0.7676], ["Y", 0.1826, 0.3439, 0.1451], ["O", 0.2578, 0.8109, 0.8746], ["Be", 0.1897, 0.1967, 0.3396], ["Y", 0.0512, 0.048, 0.4805], ["Be", 0.4266, 0.4258, 0.5698], ["O", 0.2157, 0.6415, 0.6347], ["O", 0.3399, 0.8603, 0.4598], ["O", 0.7866, 0.8384, 0.2178], ["Y", 0.3735, 0.7854, 0.2881], ["O", 0.1516, 0.5391, 0.1119], ["O", 0.1387, 0.9443, 0.3526], ["Be", 0.4178, 0.1955, 0.2344], ["Y", 0.338, 0.4923, 0.3448], ["Be", 0.4633, 0.8422, 0.5014], ["Y", 0.0495, 0.5835, 0.2766], ["O", 0.1499, 0.9559, 0.6233], ["O", 0.2289, 0.4479, 0.7699], ["O", 0.5535, 0.3329, 0.9405], ["Y", 0.9138, 0.1766, 0.153], ["N", 0.457, 0.3005, 0.637], ["O", 0.1796, 0.2083, 0.4768], ["O", 0.2693, 0.3258, 0.9588], ["O", 0.6933, 0.0347, 0.4045], ["O", 0.5422, 0.0459, 0.8887], ["O", 0.0474, 0.5357, 0.5117], ["Be", 0.9243, 0.321, 0.946], ["Be", 0.895, 0.7446, 0.216], ["Be", 0.2902, 0.5222, 0.6597], ["Y", 0.5911, 0.3411, 0.359], ["O", 0.9099, 0.6415, 0.7019], ["O", 0.7768, 0.0148, 0.6917], ["O", 0.8881, 0.2017, 0.8576], ["O", 0.5068, 0.1563, 0.3494], ["N", 0.3968, 0.554, 0.9257], ["O", 0.7531, 0.2254, 0.2728], ["Be", 0.4983, 0.6526, 0.9529], ["Be", 0.1443, 0.2607, 0.9254], ["O", 0.9405, 0.4522, 0.8877], ["O", 0.7421, 0.76, 0.5812], ["Be", 0.3008, 0.4523, 0.8908], ["Y", 0.4072, 0.1803, 0.9332], ["Y", 0.879, 0.9067, 0.0218], ["Y", 0.605, 0.9317, 0.7419], ["Y", 0.1642, 0.7116, 0.025], ["Y", 0.1762, 0.0017, 0.1687], ["O", 0.4947, 0.4741, 0.4547], ["O", 0.1177, 0.1812, 0.8215]]}, "run_times": ["r²SCAN and HSE06 on the channel's crystal in our DFT code (8 atoms): 8 s on 16 vCPUs (Intel Xeon).", "melt, quench and vibrations of the glass with PET-MAD, 6 runs (112 atoms): 2,120 to 2,527 s each on 4 vCPUs (AMD EPYC).", "r²SCAN relaxation of the glass in our DFT code, 6 runs (112 atoms): 269 to 665 s each on 16 vCPUs (Intel Xeon).", "levels of the glass in our DFT code, once with HSE06 and twice with dielectric-dependent PBE0, 6 runs (112 atoms): 243 to 644 s each on 16 vCPUs (Intel Xeon).", "melt and quench of the insulator on the channel with PET-MAD, 10 runs (287 atoms): 723 to 2,411 s each on 16 vCPUs (AMD EPYC, Intel Xeon).", "r²SCAN relaxation of the stack in our DFT code, 10 runs (383 atoms): 186 to 291 s each on 16 vCPUs (Intel Xeon)."]}